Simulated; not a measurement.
{"formula": "Zr2Ru5SnSi2", "space_group": "P4/mbm", "property": "Bader charges", "method": {"name": "r²SCAN, with Bader's analysis of the density", "program": "our DFT code", "known_error": "In our tests on over 100 crystals, our DFT code's and VASP's mean charges of an element differed by 0.01 e in the median, and by about 0.3 e at most, in perchlorates, where our DFT code's match a calculation with all the electrons."}, "notes": ["Sites are numbered by element in the order of the structure's list, and are given only where an element's atoms differ by 0.05 e or more.", "A Bader charge is not an oxidation state: in a salt it's usually smaller, and in an alloy it also counts how the atoms share the space.", "Our own script averages the atoms' charges, and gives any maximum of the density on a bond between two like atoms of a non-metal or metalloid to those atoms.", "Electrons between the atoms, as in an electride, count as an atom's unless the density has a maximum there.", "The values leave out spin–orbit coupling."], "structure": {"cell": {"a": 9.778, "c": 3.264}, "sites": [["Zr", "4g", 0.1741, 0.6741, 0], ["Ru", "2c", 0, 0.5, 0.5], ["Ru", "8j", 0.0707, 0.2122, 0.5], ["Sn", "2a", 0, 0, 0], ["Si", "4g", 0.3755, 0.8755, 0]], "relaxed_in": "r²SCAN", "starting_structure": "a calculated one from the Alexandria database"}, "values": {"mean_charges_e": {"Zr": 1.74, "Ru": -1.05, "Sn": 0.46, "Si": 0.66}, "charges_of_unlike_sites_e": {"Ru1": -1.18, "Ru2": -1.02}, "mean_basin_volumes_Å3": {"Zr": 13.4, "Ru": 18.6, "Sn": 16.5, "Si": 9.8}}, "ground_state": {"method": "r²SCAN", "program": "our DFT code", "energy_above_hull_meV_per_atom": 0, "magnetic_order": "none"}, "run_times": {"this_property": ["Our DFT code, r²SCAN single point with Bader charges (20 atoms, 288 k-points): 28 s on 16 vCPUs (Intel Xeon)."]}}